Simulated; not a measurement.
{"material": "TiIr", "space_group": "P4/mmm (123)", "method": "Plane-wave PAW DFT in our DFT code, on a perfect, fully ordered crystal, which may really be disordered, or stable only at another pressure or temperature. The main method, r²SCAN, relaxed it at 0 K within its space group, and searched its primitive cell for a lower electronic or magnetic state. Its Fermi surface is in r²SCAN, PBEsol, LAK (the meta-GGA of Lebeda, Aschebrock and Kümmel), HSE06 and r²SCAN with spin–orbit coupling, all from that structure and any moments, with no further search. Spin–orbit coupling is left out unless it's named. The interpolated bands were cut into sheets at a row of energies, for a thermal mean at 295 K, and Chambers's formula was summed over the electrons' semiclassical orbits on them, without magnetic breakdown. Except in any section on phonons, the scattering isn't calculated. Every state is assumed to have either the same mean free path λ or the same relaxation time, whose size then cancels from the weak-field Hall coefficient.", "definitions": "The Hall tensor R is that of E = (R B) × J, and is negative for electrons. Its mean is a third of its trace. The Hall density is 1/|eR|, from that mean, and counts the carriers only for a single round pocket. ρλ is the resistivity times an equal path, and its mean is that of the mean conductivity. The Hall mobility is the size of the mean R over the mean resistivity, so in an anisotropic metal it mixes directions. It's left out where the anisotropy is extreme, or puts it above the mobility for every choice of axes. The ballistic conductance is per area of the named plane. x lies along a, y in the plane of a and b, and z at right angles to both.", "tests": "Our tests, as shares of a Hall tensor's largest component (or of 0.5e-10 m³/C, if that is more), for assumed scattering: in the main method, finer meshes and sheets moved about 4,000 metals' tensors at 0 K by a median 0.3%, about one in 100 by over 10%, and the worst by 56%. Our own sum over the triangles stands in for the orbits where the usual sheets failed, where ρλ differs over tenfold between directions, or where the tensors at 0 and 295 K lie very far apart. In PBEsol, VASP with BoltzTraP2 repeated 131 cells of up to 8 atoms within a median 2.5% for equal paths and 5% for equal times, though a tenth were over about 20% off, and the worst 73%. The finer settings moved the mean transverse magnetoresistance at 100 T nm by a median 0.3% of itself and up to 20%, where it's over 0.001%. HSE06's k-mesh is twice as coarse as the others', and neither it nor the phonons' meshes were tested.", "lab_check": "Our Hall coefficients missed their lab check, which was fixed beforehand for equal paths. In 15 nonmagnetic compounds at room temperature, two of them silicides and none an aluminide, the main method's differed from the measured ones by a median 59%, with one sign wrong, and 5 of 14 elements' signs were wrong too. For equal times the compounds' differed by 57%, with no sign wrong. With the phonons' own scattering they differed by 39%, with no sign wrong, in the 14 that gave a value. Most of the measurements are of films or were read off figures, and three doubtful ones were left out. Other studies of three of our worst misses, which we looked for only afterwards, differ from those used by up to tenfold and lie nearer to ours, so these figures may overstate our errors up to twofold.", "series": ["Crystals in P4/mmm with 1 Ti and 1 X in the primitive cell: Hall coefficients"], "doubts": ["Some of these results are doubtful; see the notes after them."], "with_the_phonons'_scattering": {"method": "The linearised Boltzmann equation was solved at 295 K, at each functional's own 0 K lattice and without spin–orbit coupling, with harmonic phonons and their couplings from density-functional perturbation theory. It leaves out thermal expansion, anharmonicity, defects and all other scattering. The mean free path is ρλ over the resistivity, averaged over three axes.", "no_result": {"r²SCAN": "Its harmonic phonons have imaginary modes, of up to 14i meV, beside which the scattering has no converged value.", "PBEsol": "Its harmonic phonons have imaginary modes, of up to 13i meV, beside which the scattering has no converged value.", "RPBE": "Its harmonic phonons have imaginary modes, of up to 13i meV, beside which the scattering has no converged value."}}, "Hall_coefficient_at_295_K_for_assumed_scattering_1e-10_m3_C": {"r²SCAN": {"equal_mean_free_paths": {"field along a": 0.167, "field along c": -1.08, "mean": -0.251}, "equal_relaxation_times": {"field along a": 0.759, "field along c": 0.789, "mean": 0.769}}, "PBEsol": {"equal_mean_free_paths": {"field along a": 0.07, "field along c": -0.911, "mean": -0.257}, "equal_relaxation_times": {"field along a": 0.713, "field along c": 0.94, "mean": 0.788}}, "LAK": {"equal_mean_free_paths": {"field along a": 0.249, "field along c": -1.84, "mean": -0.449}, "equal_relaxation_times": {"field along a": 0.755, "field along c": 0.428, "mean": 0.646}}, "HSE06": {"equal_mean_free_paths": {"field along a": 0.25, "field along c": -2.6, "mean": -0.7}, "equal_relaxation_times": {"field along a": 0.859, "field along c": 0.126, "mean": 0.615}}, "r²SCAN with spin–orbit coupling": {"equal_mean_free_paths": {"field along a": 0.096, "field along c": -1.07, "mean": -0.293}, "equal_relaxation_times": {"field along a": 0.611, "field along c": 0.551, "mean": 0.591}}}, "its_mean_for_equal_paths": {"sign": "All 5 methods with a value have it negative, though they share that assumption.", "range_across_methods_1e-10_m3_C": 0.449, "as_percent_of_their_mean_size": 120.0, "equal_times_give_the_opposite_sign_in": ["r²SCAN", "PBEsol", "LAK", "HSE06", "r²SCAN with spin–orbit coupling"]}, "by_band_in_r²SCAN_for_equal_paths": {"about": "The bands near the Fermi level, upwards in energy, but for those with next to no part. Two that a screw axis sticks together on a face of the zone count as one.", "bands": [{"percent_of_the_conductivity": 2.1, "part_of_the_mean_Hall_coefficient_1e-10_m3_C": 0.154}, {"percent_of_the_conductivity": 5.8, "part_of_the_mean_Hall_coefficient_1e-10_m3_C": 0.216}, {"percent_of_the_conductivity": 65.3, "part_of_the_mean_Hall_coefficient_1e-10_m3_C": 0.173}, {"percent_of_the_conductivity": 26.8, "part_of_the_mean_Hall_coefficient_1e-10_m3_C": -0.794}]}, "magnetoresistance": {"about": "The rise of the resistivity in a field, in % and to no finer than 0.001, for equal paths. It depends only on the field times the path. A mean is over fields and currents along x, y and z. These values have no lab check.", "transverse_mean": {"r²SCAN": {"100 T nm": 0.44, "1000 T nm": 19.0}, "PBEsol": {"100 T nm": 0.51, "1000 T nm": 19.0}, "LAK": {"100 T nm": 0.4, "1000 T nm": 17.0}, "HSE06": {"100 T nm": 0.35, "1000 T nm": 15.0}, "r²SCAN with spin–orbit coupling": {"100 T nm": 0.33, "1000 T nm": 18.0}}, "longitudinal_mean": {"r²SCAN": {"100 T nm": 0.13, "1000 T nm": 3.7}, "PBEsol": {"100 T nm": 0.17, "1000 T nm": 4.4}, "LAK": {"100 T nm": 0.11, "1000 T nm": 3.4}, "HSE06": {"100 T nm": 0.094, "1000 T nm": 2.9}, "r²SCAN with spin–orbit coupling": {"100 T nm": 0.089, "1000 T nm": 3.6}}, "in_r²SCAN_at_100_T_nm": {"field along x": {"current along x": 0.15, "current along y": 0.55, "current along z": 0.29}, "field along y": {"current along x": 0.55, "current along y": 0.15, "current along z": 0.29}, "field along z": {"current along x": 0.47, "current along y": 0.47, "current along z": 0.074}}}, "Fermi_surface": {"r²SCAN": {"rho_lambda_1e-16_ohm_m2": {"along a": 8.01, "along c": 5.3, "mean": 6.85}, "mean_speed_1e5_m_s": 5.34, "ballistic_conductance_1e15_S_m2": {"(001)": 1.19, "(100)": 0.93, "(110)": 0.947, "(101)": 1.16, "(111)": 1.12}}, "PBEsol": {"rho_lambda_1e-16_ohm_m2": {"along a": 7.33, "along c": 5.13, "mean": 6.41}, "mean_speed_1e5_m_s": 5.05, "ballistic_conductance_1e15_S_m2": {"(001)": 1.24, "(100)": 1.01, "(110)": 1.02, "(101)": 1.24, "(111)": 1.2}}, "LAK": {"rho_lambda_1e-16_ohm_m2": {"along a": 9.02, "along c": 5.42, "mean": 7.39}, "mean_speed_1e5_m_s": 5.58, "ballistic_conductance_1e15_S_m2": {"(001)": 1.15, "(100)": 0.836, "(110)": 0.858, "(101)": 1.08, "(111)": 1.03}}, "HSE06": {"rho_lambda_1e-16_ohm_m2": {"along a": 10.6, "along c": 5.83, "mean": 8.32}, "mean_speed_1e5_m_s": 6.55, "ballistic_conductance_1e15_S_m2": {"(001)": 1.07, "(100)": 0.728, "(110)": 0.745, "(101)": 0.961, "(111)": 0.914}}, "r²SCAN with spin–orbit coupling": {"rho_lambda_1e-16_ohm_m2": {"along a": 8.0, "along c": 5.36, "mean": 6.87}, "mean_speed_1e5_m_s": 5.17, "ballistic_conductance_1e15_S_m2": {"(001)": 1.18, "(100)": 0.931, "(110)": 0.947, "(101)": 1.15, "(111)": 1.11}}}, "at_0_K": {"Hall_coefficient_1e-10_m3_C": {"r²SCAN": {"equal_mean_free_paths": {"field along a": 0.335, "field along c": -0.977, "mean": -0.102}, "equal_relaxation_times": {"field along a": 0.768, "field along c": 0.794, "mean": 0.777}}}, "largest_change_of_a_component_with_finer_meshes_and_sheets_in_r²SCAN": {"equal_mean_free_paths": {"1e-10_m3_C": 0.001, "percent_of_the_largest_component": 0.1}, "equal_relaxation_times": {"1e-10_m3_C": 0.003, "percent_of_the_largest_component": 0.3}}}, "copper_calculated_likewise": {"Hall_coefficient_at_295_K_1e-10_m3_C": {"with_the_phonons'_scattering": {"r²SCAN": -0.399, "PBEsol": -0.389, "RPBE": -0.477}, "equal_mean_free_paths": {"r²SCAN": -0.357, "PBEsol": -0.358, "LAK": -0.35, "HSE06": -0.375}, "equal_relaxation_times": {"r²SCAN": -0.452, "PBEsol": -0.453, "LAK": -0.444, "HSE06": -0.472}}, "transverse_magnetoresistance_at_100_T_nm_percent": {"r²SCAN": 0.027, "PBEsol": 0.027, "LAK": 0.027, "HSE06": 0.028}}, "structure_in_r²SCAN": {"conventional_cell": {"lengths_A": [2.9255, 2.9255, 3.4747], "angles_deg": [90.0, 90.0, 90.0]}, "primitive_vectors_A": [[2.9255, 0.0, 0.0], [0.0, 2.9255, 0.0], [0.0, 0.0, 3.4747]], "fractional_sites": [["Ti", 0.0, 0.0, 0.0], ["Ir", 0.5, 0.5, 0.5]]}, "notes_on_the_results": {"doubts": ["In HSE06 the program warned of a possible lower state, with a gap or unpaired spins, though true metals can get that warning too. None was searched for.", "Its lattice has imaginary harmonic phonons at 295 K in r²SCAN, PBEsol and RPBE, of up to 14i meV. Whether the real crystal keeps this structure wasn't calculated. In r²SCAN, PBEsol and RPBE the program warned that its phonons hadn't converged with their meshes.", "The mean Hall coefficient's sign depends on the scattering: r²SCAN's for equal paths is the opposite of that for equal times, and so may be wrong.", "In r²SCAN its bands' parts of the mean Hall coefficient for equal paths nearly cancel, so unequal scattering could change even its sign."]}, "run_times": ["r²SCAN relaxation of the crystal, with a search for lower electronic states, in our DFT code (2 atoms): 62 s on 32 vCPUs (Intel Xeon).", "r²SCAN Fermi sheets at 295 K, with their orbits in a magnetic field, in our DFT code (2 atoms): 96 s on 16 vCPUs (Intel Xeon).", "r²SCAN Fermi sheets at 0 K, with their orbits in a magnetic field, in our DFT code, 2 runs (2 atoms): 8 to 39 s each on 16 vCPUs (AMD EPYC, Intel Xeon).", "PBEsol Fermi sheets at 295 K, with their orbits in a magnetic field, in our DFT code (2 atoms): 43 s on 16 vCPUs (AMD EPYC).", "LAK Fermi sheets at 295 K, with their orbits in a magnetic field, in our DFT code (2 atoms): 37 s on 16 vCPUs (AMD EPYC).", "HSE06 Fermi sheets at 295 K, with their orbits in a magnetic field, in our DFT code (2 atoms): 35 s on 16 vCPUs (AMD EPYC).", "r²SCAN with spin–orbit coupling Fermi sheets at 295 K, with their orbits in a magnetic field, in our DFT code (2 atoms): 85 s on 16 vCPUs (Intel Xeon).", "r²SCAN phonons and their Hall coefficient, in our DFT code (2 atoms): 890 s on 32 vCPUs (AMD EPYC 9755).", "PBEsol relaxation of the crystal, with a search for lower electronic states, in our DFT code (2 atoms): 29 s on 32 vCPUs (AMD EPYC 9755).", "PBEsol phonons and their Hall coefficient, in our DFT code (2 atoms): 300 s on 32 vCPUs (AMD EPYC 9755).", "RPBE relaxation of the crystal, with a search for lower electronic states, in our DFT code (2 atoms): 34 s on 32 vCPUs (AMD EPYC 9755).", "RPBE phonons and their Hall coefficient, in our DFT code (2 atoms): 668 s on 32 vCPUs (AMD EPYC 9755)."]}